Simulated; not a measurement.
{"formula": "La6BiTe5", "space_group": "C2/m", "property": "Bader charges", "method": {"name": "r²SCAN+rVV10, with Bader's analysis of the density", "program": "our DFT code", "known_error": "In our tests on over 100 crystals, our DFT code's and VASP's mean charges of an element differed by 0.01 e in the median, and by about 0.3 e at most, in perchlorates, where our DFT code's match a calculation with all the electrons."}, "notes": ["A Bader charge is not an oxidation state: in a salt it's usually smaller, and in an alloy it also counts how the atoms share the space.", "Our own script averages the atoms' charges, and gives any maximum of the density on a bond between two like atoms of a non-metal or metalloid to those atoms.", "Electrons between the atoms, as in an electride, count as an atom's unless the density has a maximum there.", "The values leave out spin–orbit coupling."], "values": {"mean_charges_e": {"La": 1.51, "Bi": -1.66, "Te": -1.48}, "mean_basin_volumes_Å3": {"La": 24.9, "Bi": 45.7, "Te": 43.0}}, "structure": {"cell": {"a": 7.951, "b": 13.772, "c": 7.945, "beta": 109.51}, "sites": [["La", "4i", 0.2503, 0, 0.7489], ["La", "8j", 0.2493, 0.3331, 0.749], ["Bi", "2a", 0, 0, 0], ["Te", "2d", 0, 0.5, 0.5], ["Te", "4g", 0, 0.3331, 0], ["Te", "4h", 0, 0.1663, 0.5]], "relaxed_in": "r²SCAN+rVV10", "starting_structure": "a calculated one from the Alexandria database"}, "ground_state": {"method": "r²SCAN+rVV10", "program": "our DFT code", "energy_above_hull_meV_per_atom": 0, "magnetic_order": "none"}, "run_times": {"this_property": ["Our DFT code, r²SCAN+rVV10 single point with Bader charges (12 atoms, 240 k-points): 38 s on 16 vCPUs (AMD EPYC)."]}}